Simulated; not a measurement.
{"formula": "La3Ir3O11", "space_group": "Pn-3", "property": "dilute substitutional solute", "of": {"solute": "Sb"}, "method": {"name": "r²SCAN supercell, relaxed in a fixed cell and corrected for its strain", "program": "dft", "known_error": "In pure non-magnetic metals, plain r²SCAN missed 22 measured heats of solution by 0.13 eV on average and up to 0.5, 32 changes of volume by 0.6 Å³ and up to 3.8, with transition metals' the worst, and 18 bindings with a vacancy by 0.07 eV and up to 0.2, and all three heats at saturation were 0.3 to 0.7 eV too high; no compound was checked; no magnet was checked in this functional."}, "notes": ["An element's sites are numbered in the order in which the structure lists them.", "The values leave out spin–orbit coupling.", "The remaining notes are on the crystal's structure and ground state.", "Without a U, r²SCAN can turn an insulating oxide or halide with moments into a metal.", "The magnetic orders were compared without spin–orbit coupling, which is strong on Ir, and can change which is lowest.", "r²SCAN can give a metal moments that are too large, or that the real one lacks, and can choose the wrong order."], "caution": "The crystal's structure or ground state is in some doubt; see the notes after the results.", "values": {"replaces": "Ir", "heat_of_solution_from_its_element_eV": -3.27, "chemical_potential_of_the_replaced_atom_for_that_heat_from_its_element_eV": -0.71, "heat_of_solution_at_saturation_eV": 0.39, "change_of_volume_Å3_per_solute_atom": 3.0}, "structure": {"origin_choice": 2, "cell": {"a": 9.501}, "sites": [["La", "4b", 0, 0, 0], ["La", "8e", 0.3863, 0.3863, 0.3863], ["Ir", "12g", 0.0926, 0.75, 0.25], ["O", "8e", 0.1444, 0.1444, 0.1444], ["O", "12f", 0.614, 0.25, 0.25], ["O", "24h", 0.042, 0.0852, 0.747]], "relaxed_in": "r²SCAN", "starting_structure": "a measured one from the Crystallography Open Database"}, "ground_state": {"method": "r²SCAN", "program": "dft", "energy_above_hull_meV_per_atom": 0, "magnetic_order": "ferrimagnetic", "kind_of_order_is_decided_in_this_method": false}, "notes_on_the_results": {"notes": ["One atom of Sb took the place of one of Ir or La or O in a ferrimagnetic supercell of 68 atoms that repeats every 9.5 Å, and the atoms were relaxed in the fixed cell. Each of 11 unlike sites was calculated.", "Its heat of solution on Ir is −3.27 eV, counted from rhombohedral Sb (space group R-3m), so dissolving it gives off heat. That is for the growth of the host that favours the solute most, with a chemical potential, counted from the element at 0 K, of −0.71 eV for Ir, in equilibrium with O₂ gas at 1000 K and 1 bar and solid La₅Ir₂O₁₂ from Alexandria. The heat would be −3.27 eV on Ir, −2.11 eV on La2, −2.11 eV on La2, −0.96 eV on La1, 3.59 eV on O2, 3.72 eV on O2, 4.25 eV on O3, 4.25 eV on O3, 4.96 eV on O1 and 5.07 eV on O1, in the growth that favours each. So those differences needn't be site preferences. The Sb prefers the site of Ir to that of La2 by 1.22 eV where the host is grown poorest in Ir, the site of Ir to that of La2 by 1.10 eV where it is poorest in La, and the site of Ir to that of La2 by 1.04 eV where it is poorest in O. At saturation the heat on Ir is 0.39 eV, with chemical potentials, counted from the elements at 0 K, of −3.60 eV for Sb and −0.65 eV for Ir, in equilibrium with solid IrO₂ from the Materials Project and solid La₃SbO₇ from the Materials Project. The higher the heat at saturation, the less dissolves.", "With the Sb on Ir, relaxing moves the nearest atoms: 6 O by 0.01 Å outwards on average. The Sb stays on the site, and as nearest neighbours has 6 O at 2.00 Å. By the cell's stress and the host's bulk modulus, each atom of Sb would swell the crystal by 3.0 Å³, or 24% of a mean atom's volume. The Sb has next to no moment. It leaves the crystal's net moment as it is.", "On Ir the Sb would change the volume by +3.0 Å³, and has 6 O at 2.00 Å. On La2 it would change the volume by −1.8 Å³, and has 9 O at 2.01 to 2.99 Å. On La2 it would change the volume by −1.8 Å³, and has 9 O at 2.01 to 2.99 Å. On La1 it would change the volume by −7.0 Å³, and has 8 O at 2.18 to 2.41 Å.", "With the Sb on O2, a check fails. It changes the moments of atoms over 5.1 Å away by up to 0.6 μB, so the supercell has left the crystal's magnetic state. With the Sb on O2, a check fails. It changes the moments of atoms over 5.1 Å away by up to 0.5 μB, so the supercell has left the crystal's magnetic state. With the Sb on O3, a check fails. It changes the moments of atoms over 5.0 Å away by up to 0.4 μB, so the supercell has left the crystal's magnetic state. With the Sb on O3, a check fails. It changes the moments of atoms over 5.0 Å away by up to 0.5 μB, so the supercell has left the crystal's magnetic state. With the Sb on O1, a check fails. It changes the moments of atoms over 5.3 Å away by up to 0.6 μB, so the supercell has left the crystal's magnetic state. That bears only on a much dearer site's figure.", "No site between the atoms was calculated. Each cell was relaxed again after the Sb had been pushed 0.3 Å off its place, so that no symmetry could hold it. That lowered the cell's energy by 0.10 eV for the lone Sb on O2, 1.77 eV for the lone Sb on O1 and 1.71 eV for the lone Sb on O1, and the results above are for those forms. That relaxation also gained 0.03 eV for the lone Sb on Ir, 0.03 eV for the lone Sb on Ir and 0.03 eV for the lone Sb on O2, but a later run or check failed there, so the results above leave that out. A lower form may still have been missed. Zero-point motion and the entropy of vibrations are left out.", "The remaining notes are on the crystal's structure and ground state.", "The magnetic order is undecided, since the lowest states are too close to rank with confidence.", "Spin–orbit coupling takes the ground state's largest spin moment from 0.44 to 0.14 μB."]}, "run_times": {"this_property": ["Choice of a supercell: 1 s on 16 vCPUs (AMD EPYC).", "r²SCAN single point (68 atoms, 250 k-points, spin-polarised): 3.2 min on 16 vCPUs (AMD EPYC).", "r²SCAN single point, 11 runs (68 atoms, 250 k-points, spin-polarised): 2.4 to 12 min each on 16 vCPUs (AMD EPYC), summing to 74 min.", "r²SCAN single point, 8 runs (68 atoms, 250 k-points, spin-polarised): 7.5 to 15 min each on 32 vCPUs, summing to 84 min.", "r²SCAN relaxation in a fixed cell, 42 runs (68 atoms, 3×3×3 k-mesh, spin-polarised): from 71 s (5 steps) to 15 min (18 steps) on 16 vCPUs, summing to 3.0 h.", "Together these used 113 vCPU-hours.", "Its runs, timed or not, include those on the perfect crystal, but not any shared ones behind its elements' energies and its competing phases."]}}